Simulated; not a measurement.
{"formula": "Sr2IrPdAl4", "space_group": "Amm2", "property": "optical response and colour of a metal", "method": {"name": "r²SCAN", "program": "dft", "known_error": "In our tests on 21 metals, its reflectance near 633 nm missed the measured one by 4 percentage points in the median, but by 19 to 28 in copper, TiN and AuAl₂, and in an earlier test by 38 in VN."}, "notes": ["The spectrum is that of independent particles, without local fields or spin–orbit coupling. The free electrons' damping isn't calculated, but taken as 0.1 eV. The transitions between bands are smeared by 0.1 eV, and their lifetimes, which would smooth peaks and dips, are left out.", "A reflectance is a flat surface's at normal incidence, and the colour is that of its mirror reflection in daylight. They and ε are means over polarisations. The film is free-standing and has that mean ε, and the sunlight is AM1.5G. The sphere is far smaller than the wavelength, and a value for a range is a mean over photon energy. The dip is the lowest clear local minimum from 390 to 750 nm, and its place is only rough.", "The lowest plasmon is taken as the first energy at which ε₁ rises through zero with an ε₂ under 2, or under 5 if that zero is sharp. The strongest peak of energy loss can lie far higher. Over 8 eV ε₁ often grazes zero, so the plasmon can be many eV wide, and another zero could have counted. Its energy hasn't been tested against measurement."], "structure": {"cell": {"a": 7.356, "b": 4.241, "c": 11.462}, "sites": [["Sr", "2a", 0, 0, 0], ["Sr", "2b", 0.5, 0, 0.0955], ["Ir", "2a", 0, 0, 0.2666], ["Pd", "2b", 0.5, 0, 0.8283], ["Al", "4c", 0.1841, 0, 0.732], ["Al", "4c", 0.3076, 0, 0.3641]], "relaxed_in": "r²SCAN", "starting_structure": "a calculated one from the Open Quantum Materials Database"}, "values": {"unscreened_plasma_energy_of_free_electrons_eV": 4.01, "least_unscreened_plasma_energy_over_polarisations_eV": 2.87, "polarisation_of_plasmon_and_onset": "along b", "lowest_plasmon_eV": 13.32, "interband_onset_eV": null, "reflectance_percent": {"450 nm": 36, "550 nm": 49, "633 nm": 59, "650 nm": 61}, "permittivity_at_633_nm": {"ε1": -5.6, "ε2": 8.7}, "dip_in_reflectance": {"wavelength_nm": 440, "reflectance_percent": 35}, "interband_ε2": {"0.5 eV": 57, "0.75 eV": 44, "1 eV": 26, "1.25 eV": 21, "1.5 eV": 16, "2 eV": 8.3, "3 eV": 7.8, "5 eV": 5.4}, "plasmonic_quality_−ε1/ε2_at_633_nm": 0.64, "colour_CIELAB": {"L*": 76, "a*": 5, "b*": 15, "C*": 16}, "sunlight_absorbed_by_an_opaque_piece_percent": 41, "daylight_through_a_10_nm_film_percent": 47, "width_of_hyperbolic_range_eV": 0.0, "absorption_of_a_small_sphere_in_water_um2_per_um3": {"400 to 700 nm": 29, "700 to 1350 nm": 6.5}, "mean_interband_ε2_from_800_to_2500_nm": 31}, "ground_state": {"method": "r²SCAN", "program": "dft", "energy_above_hull_meV_per_atom": 1, "magnetic_order": "none"}, "notes_on_the_results": {"notes": ["The free electrons' plasma energy is 4.01 eV (4.2 along a, 4.8 along b and 2.9 along c). The plasmon is given for light polarised along b, where the crystal conducts best. That polarisation's ε₁ first rises through zero at 2.82 eV, but with an ε₂ of 6.9 that is too damped to count as a plasmon. The lowest zero that is sharp, or has little loss, is the plasmon at 13.32 eV.", "For light polarised along b, the ε₂ of the transitions between bands is already over 1 at 0.3 eV, the lowest energy that is looked at, so no onset is given. A clear window, in which it stays under 1 just above the plasmon, is looked for only where the plasmon lies under 5 eV.", "At 633 nm, by axis, ε is −6.3 + 9.1i along a, −9.8 + 6.2i along b and −0.62 + 11i along c. Depending on the polarisation, it reflects 59% along a, 74% along b and 45% along c, a contrast of 29 points.", "The absorption of a small sphere of it in water has no strong, clear peak between 0.5 and 5 eV, but rises to 81 μm² per μm³ by 5 eV. The sphere's plasmon needs ε₁ near −3.5 and a small ε₂.", "From 2.98 eV to 6.99 eV, ε₁ is negative for one polarisation and positive for another, and that is the widest of several such stretches. But to count as hyperbolic it has to be larger in size than ε₂ in both, and no such range is 0.05 eV wide. Within that stretch it comes nearest at 5.72 eV, where ε is −1.1 + 4.0i along a, −0.99 + 4.5i along b and 1.5 + 4.4i along c."]}, "run_times": {"this_property": ["r²SCAN single point with independent-particle optics (8 atoms, 320 k-points, 71 empty bands, k·p interpolation between the k-points): 35 min on 4 vCPUs (AMD EPYC)."]}}